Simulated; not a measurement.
{"series": "Monolayers with a vacancy on the site of an anion", "what_changes": "the host", "about": "These values are gathered from the members' own records, and the series may have further members that aren't given here. A pair of members is compared in the methods that have both. The methods disagree on it if two put it in opposite orders, each by more than any stated margin, and it's otherwise too close to tell if one is within that margin. Signs are counted likewise. A percentage is null where the mean size is within the margin. Agreement between methods doesn't show that they're right.", "quantities": [{"quantity": "the neutral defect's formation energy, with every element from its own phase, in eV", "methods_and_checks": ["Plane-wave DFT, of single defects or pairs in free-standing monolayers, in cells of 72 to 252 sites at Γ, with no spin–orbit coupling. Each charge's lowest shape and spin was searched for, and charged cells are corrected to a lone defect. HSE06, r²SCAN+rVV10 and rev-vdW-DF2 are relaxed on their own lattices. The screened hybrid, whose exact exchange follows the sheet's screening, is a single point on HSE06's structure. X_Y is X on a site of Y, v a vacancy, ad an adatom and i an interstitial. The levels missed their lab check, by about 15% of the gap against 12 that were measured on substrates, and ordered those no better than chance. HSE06's type of doping was right in 24 of 26 cases. No formation energy was checked against a measurement."], "members": [{"member": "v_S in MoS₂", "HSE06": 2.91, "r²SCAN+rVV10": 2.96, "rev-vdW-DF2": 2.83}, {"member": "v_S in WS₂", "HSE06": 3.06, "r²SCAN+rVV10": 3.1, "rev-vdW-DF2": 2.95}, {"member": "v_Se in WSe₂", "HSE06": 2.91, "r²SCAN+rVV10": 2.9, "rev-vdW-DF2": 2.68}, {"member": "v_Se in MoSe₂", "HSE06": 2.86, "r²SCAN+rVV10": 2.87, "rev-vdW-DF2": 2.66}, {"member": "v_Te in MoTe₂", "HSE06": 2.63, "r²SCAN+rVV10": 2.59, "rev-vdW-DF2": 2.41}, {"member": "v_N in h-BN", "HSE06": 8.0, "r²SCAN+rVV10": 7.95, "rev-vdW-DF2": 7.68}, {"member": "v_Se in InSe", "HSE06": 2.51, "r²SCAN+rVV10": 2.41, "rev-vdW-DF2": 2.01}, {"member": "v_S in HfS₂", "note": "A carrier spreads over the cell, so this value depends on the cell's size. In r²SCAN+rVV10 it moves by +0.26 eV from Γ to the zone's boundary.", "HSE06": 4.03, "r²SCAN+rVV10": 3.91, "rev-vdW-DF2": 3.3}, {"member": "v_S in ZrS₂", "note": "A carrier spreads over the cell, so this value depends on the cell's size. In r²SCAN+rVV10 it moves by +0.24 eV from Γ to the zone's boundary.", "HSE06": 3.41, "r²SCAN+rVV10": 3.3, "rev-vdW-DF2": 2.78}, {"member": "v_Se in HfSe₂", "note": "A carrier spreads over the cell, so this value depends on the cell's size. In r²SCAN+rVV10 it moves by +0.31 eV from Γ to the zone's boundary.", "HSE06": 3.52, "r²SCAN+rVV10": 3.41, "rev-vdW-DF2": 2.71}, {"member": "v_Se in ZrSe₂", "note": "A carrier spreads over the cell, so this value depends on the cell's size. In r²SCAN+rVV10 it moves by +0.31 eV from Γ to the zone's boundary.", "HSE06": 2.89, "r²SCAN+rVV10": 2.8, "rev-vdW-DF2": 2.2}, {"member": "v_Se in PtSe₂", "note": "The defect overlaps its images, so this value depends on the cell's size. In r²SCAN+rVV10 it moves by +0.14 eV from Γ to the zone's boundary.", "HSE06": 2.09, "r²SCAN+rVV10": 2.07, "rev-vdW-DF2": 1.83}, {"member": "v_S in PtS₂", "HSE06": 2.02, "r²SCAN+rVV10": 2.02, "rev-vdW-DF2": 1.84}, {"member": "v_S in SnS₂", "HSE06": 1.89, "r²SCAN+rVV10": 2.1, "rev-vdW-DF2": 1.58}, {"member": "v_Se in SnSe₂", "HSE06": 1.42, "r²SCAN+rVV10": 1.59, "rev-vdW-DF2": 1.0}, {"member": "v_Se in PdSe₂", "HSE06": 2.33, "r²SCAN+rVV10": 2.12, "rev-vdW-DF2": 1.97}, {"member": "v_Se in GaSe", "HSE06": 3.01, "r²SCAN+rVV10": 2.93, "rev-vdW-DF2": 2.48}, {"member": "v_S in GaS", "HSE06": 3.03, "r²SCAN+rVV10": 3.02, "rev-vdW-DF2": 2.63}, {"member": "v_Te in GaTe", "HSE06": 2.67, "r²SCAN+rVV10": 2.58, "rev-vdW-DF2": 2.12}, {"member": "v_N in MoSi₂N₄", "HSE06": 5.5, "r²SCAN+rVV10": 5.69, "rev-vdW-DF2": 5.24}, {"member": "v_N(inner) in MoSi₂N₄", "HSE06": 4.11, "r²SCAN+rVV10": 4.46, "rev-vdW-DF2": 4.22}, {"member": "v_N in WSi₂N₄", "HSE06": 5.54, "r²SCAN+rVV10": 5.72, "rev-vdW-DF2": 5.28}, {"member": "v_N(inner) in WSi₂N₄", "note": "At the charge 0, r²SCAN+rVV10 has another shape or spin than HSE06, and rev-vdW-DF2 starts from that.", "HSE06": 4.62, "r²SCAN+rVV10": 4.85, "rev-vdW-DF2": 4.64}, {"member": "v_O in SnO", "HSE06": 4.09, "r²SCAN+rVV10": 4.46, "rev-vdW-DF2": 4.11}, {"member": "v_S in SnS", "HSE06": 2.21, "r²SCAN+rVV10": 2.28, "rev-vdW-DF2": 2.02}, {"member": "v_Se in SnSe", "HSE06": 2.17, "r²SCAN+rVV10": 2.17, "rev-vdW-DF2": 1.87}, {"member": "v_S in GeS", "HSE06": 1.98, "r²SCAN+rVV10": 2.04, "rev-vdW-DF2": 2.02}, {"member": "v_Se in GeSe", "HSE06": 1.98, "r²SCAN+rVV10": 1.94, "rev-vdW-DF2": 2.01}, {"member": "v_S in MoSSe", "HSE06": 3.15, "r²SCAN+rVV10": 3.19, "rev-vdW-DF2": 3.05}, {"member": "v_Se in MoSSe", "HSE06": 2.55, "r²SCAN+rVV10": 2.56, "rev-vdW-DF2": 2.37}, {"member": "v_S in WSSe", "HSE06": 3.31, "r²SCAN+rVV10": 3.35, "rev-vdW-DF2": 3.18}, {"member": "v_Se in WSSe", "HSE06": 2.6, "r²SCAN+rVV10": 2.58, "rev-vdW-DF2": 2.39}, {"member": "v_Te in WTe₂", "HSE06": 2.57, "r²SCAN+rVV10": 2.5, "rev-vdW-DF2": 2.31}, {"member": "v_S in PdS₂", "HSE06": 2.28, "r²SCAN+rVV10": 2.12, "rev-vdW-DF2": 2.03}, {"member": "v_Cl in ZrNCl", "note": "A carrier spreads over the cell, so this value depends on the cell's size. In r²SCAN+rVV10 it moves by +0.24 eV from Γ to the zone's boundary.", "HSE06": 3.54, "r²SCAN+rVV10": 3.9, "rev-vdW-DF2": 3.51}, {"member": "v_N in ZrNCl", "note": "A carrier spreads over the cell, so this value depends on the cell's size. In r²SCAN+rVV10 it moves by +0.24 eV from Γ to the zone's boundary.", "HSE06": 3.24, "r²SCAN+rVV10": 3.48, "rev-vdW-DF2": 3.14}, {"member": "v_S in TiS₃", "HSE06": 0.19, "r²SCAN+rVV10": 0.26, "rev-vdW-DF2": 0.3}, {"member": "v_S(inner) in TiS₃", "note": "A carrier spreads over the cell, so this value depends on the cell's size. In r²SCAN+rVV10 it moves by +0.27 eV from Γ to the zone's boundary. At the charge 0, r²SCAN+rVV10 has another shape or spin than HSE06, and rev-vdW-DF2 starts from that. At the charge 0 the same atoms were 2.5 eV lower as another defect, in HSE06, which isn't counted.", "HSE06": 2.7, "r²SCAN+rVV10": 2.61, "rev-vdW-DF2": 2.41}, {"member": "v_Cl in BiOCl", "note": "In rev-vdW-DF2 a carrier spreads over the cell, unlike in HSE06.", "HSE06": 3.28, "r²SCAN+rVV10": 3.73, "rev-vdW-DF2": 3.2}, {"member": "v_O in BiOCl", "HSE06": 3.81, "r²SCAN+rVV10": 4.26, "rev-vdW-DF2": 3.96}], "agreement": {"margin": 0.1, "all methods": {"on_each_member's_sign": {"agree": 40, "disagree": 0}, "on_each_pair's_order": {"agree": 667, "disagree": 26, "too_close_to_tell": 87}}, "r²SCAN+rVV10 against HSE06": {"on_each_member's_sign": {"agree": 40, "disagree": 0}, "on_each_pair's_order": {"agree": 707, "disagree": 5, "too_close_to_tell": 68}, "mean_difference": 0.0542, "mean_absolute_difference_as_percent_of_the_mean_size": 4.1, "mean_absolute_difference_in_changes_between_members_as_percent_of_their_mean_size": 14.3}, "rev-vdW-DF2 against HSE06": {"on_each_member's_sign": {"agree": 40, "disagree": 0}, "on_each_pair's_order": {"agree": 677, "disagree": 24, "too_close_to_tell": 79}, "mean_difference": -0.242, "mean_absolute_difference_as_percent_of_the_mean_size": 8.7, "mean_absolute_difference_in_changes_between_members_as_percent_of_their_mean_size": 20.2}}}, {"quantity": "the (+1/0) level, in eV above the middle of each method's own gap", "methods_and_checks": ["Plane-wave DFT, of single defects or pairs in free-standing monolayers, in cells of 72 to 252 sites at Γ, with no spin–orbit coupling. Each charge's lowest shape and spin was searched for, and charged cells are corrected to a lone defect. HSE06, r²SCAN+rVV10 and rev-vdW-DF2 are relaxed on their own lattices. The screened hybrid, whose exact exchange follows the sheet's screening, is a single point on HSE06's structure. X_Y is X on a site of Y, v a vacancy, ad an adatom and i an interstitial. The levels missed their lab check, by about 15% of the gap against 12 that were measured on substrates, and ordered those no better than chance. HSE06's type of doping was right in 24 of 26 cases. No formation energy was checked against a measurement."], "members": [{"member": "v_S in MoS₂", "note": "HSE06's gap is 2.22 eV.", "HSE06": -1.26, "screened hybrid": -1.24}, {"member": "v_S in WS₂", "note": "No such level was found in or near the gap."}, {"member": "v_Se in WSe₂", "note": "No such level was found in or near the gap."}, {"member": "v_Se in MoSe₂", "note": "HSE06's gap is 1.98 eV.", "HSE06": -1.24, "screened hybrid": -1.22}, {"member": "v_Te in MoTe₂", "note": "HSE06's gap is 1.57 eV. At the charge +1, r²SCAN+rVV10 has another shape or spin than HSE06, and rev-vdW-DF2 starts from that. At the charge +1 the carrier is lower when spread over the cell in HSE06 and r²SCAN+rVV10, where a higher state that holds it is counted.", "HSE06": -1.03, "screened hybrid": -1.01, "r²SCAN+rVV10": -1.14, "rev-vdW-DF2": -1.46}, {"member": "v_N in h-BN", "note": "HSE06's gap is 5.67 eV.", "HSE06": -0.21, "screened hybrid": -0.03, "r²SCAN+rVV10": -0.57, "rev-vdW-DF2": -0.35}, {"member": "v_Se in InSe", "note": "HSE06's gap is 2.27 eV.", "HSE06": -0.77, "screened hybrid": -0.78, "r²SCAN+rVV10": -0.94, "rev-vdW-DF2": -0.72}, {"member": "v_S in HfS₂", "note": "HSE06's gap is 2.18 eV. A carrier spreads over the cell, so this is a shallow, band-like level whose depth is mostly set by the cell's size, above all in the screened hybrid. In r²SCAN+rVV10 it moves by +0.08 eV from Γ to the zone's boundary.", "HSE06": 0.82, "screened hybrid": 0.85, "r²SCAN+rVV10": 0.58, "rev-vdW-DF2": 0.38}, {"member": "v_S in ZrS₂", "note": "HSE06's gap is 2.05 eV. A carrier spreads over the cell, so this is a shallow, band-like level whose depth is mostly set by the cell's size, above all in the screened hybrid. In r²SCAN+rVV10 it moves by +0.08 eV from Γ to the zone's boundary.", "HSE06": 0.78, "screened hybrid": 0.78, "r²SCAN+rVV10": 0.57, "rev-vdW-DF2": 0.37}, {"member": "v_Se in HfSe₂", "note": "HSE06's gap is 1.36 eV. A carrier spreads over the cell, so this is a shallow, band-like level whose depth is mostly set by the cell's size, above all in the screened hybrid. In r²SCAN+rVV10 it moves by +0.08 eV from Γ to the zone's boundary.", "HSE06": 0.46, "screened hybrid": 0.47, "r²SCAN+rVV10": 0.29, "rev-vdW-DF2": 0.1}, {"member": "v_Se in ZrSe₂", "note": "HSE06's gap is 1.21 eV. A carrier spreads over the cell, so this is a shallow, band-like level whose depth is mostly set by the cell's size, above all in the screened hybrid. In r²SCAN+rVV10 it moves by +0.08 eV from Γ to the zone's boundary.", "HSE06": 0.41, "screened hybrid": 0.41, "r²SCAN+rVV10": 0.27, "rev-vdW-DF2": 0.08}, {"member": "v_Se in PtSe₂", "note": "HSE06's gap is 1.98 eV.", "HSE06": -0.66, "screened hybrid": -0.66, "r²SCAN+rVV10": -0.72, "rev-vdW-DF2": -0.67}, {"member": "v_S in PtS₂", "note": "HSE06's gap is 2.69 eV.", "HSE06": -0.81, "screened hybrid": -0.84, "r²SCAN+rVV10": -0.86, "rev-vdW-DF2": -0.83}, {"member": "v_S in SnS₂", "note": "HSE06's gap is 2.52 eV.", "HSE06": 0.07, "screened hybrid": 0.1, "r²SCAN+rVV10": 0.04, "rev-vdW-DF2": -0.08}, {"member": "v_Se in SnSe₂", "note": "HSE06's gap is 1.52 eV. In r²SCAN+rVV10, rev-vdW-DF2 and r²SCAN+rVV10 with spin–orbit coupling a carrier spreads over the cell, unlike in HSE06.", "HSE06": 0.08, "screened hybrid": 0.1, "r²SCAN+rVV10": 0.08, "rev-vdW-DF2": 0.02}, {"member": "v_Se in PdSe₂", "note": "HSE06's gap is 2.21 eV.", "HSE06": -1.19, "screened hybrid": -1.16, "r²SCAN+rVV10": -1.09, "rev-vdW-DF2": -1.0}, {"member": "v_Se in GaSe", "note": "HSE06's gap is 2.85 eV.", "HSE06": -1.02, "screened hybrid": -1.0, "r²SCAN+rVV10": -1.21, "rev-vdW-DF2": -0.94}, {"member": "v_S in GaS", "note": "HSE06's gap is 3.24 eV.", "HSE06": -1.14, "screened hybrid": -1.14, "r²SCAN+rVV10": -1.28, "rev-vdW-DF2": -1.19}, {"member": "v_Te in GaTe", "note": "HSE06's gap is 2.17 eV.", "HSE06": -0.86, "screened hybrid": -0.85, "r²SCAN+rVV10": -0.94, "rev-vdW-DF2": -0.83}, {"member": "v_N in MoSi₂N₄", "note": "HSE06's gap is 2.28 eV.", "HSE06": -0.5, "screened hybrid": -0.57, "r²SCAN+rVV10": -0.66, "rev-vdW-DF2": -0.63}, {"member": "v_N(inner) in MoSi₂N₄", "note": "HSE06's gap is 2.28 eV.", "HSE06": -0.3, "screened hybrid": -0.3, "r²SCAN+rVV10": -0.35, "rev-vdW-DF2": -0.33}, {"member": "v_N in WSi₂N₄", "note": "HSE06's gap is 2.64 eV.", "HSE06": -1.0, "screened hybrid": -1.03, "r²SCAN+rVV10": -1.1, "rev-vdW-DF2": -1.03}, {"member": "v_N(inner) in WSi₂N₄", "note": "HSE06's gap is 2.64 eV. At the charge 0, r²SCAN+rVV10 has another shape or spin than HSE06, and rev-vdW-DF2 starts from that.", "HSE06": -0.38, "screened hybrid": -0.36, "r²SCAN+rVV10": -0.5, "rev-vdW-DF2": -0.4}, {"member": "v_O in SnO", "note": "HSE06's gap is 3.99 eV.", "HSE06": -0.43, "screened hybrid": -0.4, "r²SCAN+rVV10": -0.51, "rev-vdW-DF2": -0.49}, {"member": "v_S in SnS", "note": "HSE06's gap is 2.23 eV.", "HSE06": -0.28, "screened hybrid": -0.3, "r²SCAN+rVV10": -0.42, "rev-vdW-DF2": -0.37}, {"member": "v_Se in SnSe", "note": "HSE06's gap is 1.60 eV. At the charge +1, r²SCAN+rVV10 has another shape or spin than HSE06, and rev-vdW-DF2 starts from that.", "HSE06": -0.31, "screened hybrid": -0.36, "r²SCAN+rVV10": -0.36, "rev-vdW-DF2": -0.29}, {"member": "v_S in GeS", "note": "HSE06's gap is 2.46 eV. At the charge +1, r²SCAN+rVV10 has another shape or spin than HSE06, and rev-vdW-DF2 starts from that.", "HSE06": -0.9, "screened hybrid": -0.92, "r²SCAN+rVV10": -0.95, "rev-vdW-DF2": -0.71}, {"member": "v_Se in GeSe", "note": "HSE06's gap is 1.91 eV.", "HSE06": -0.81, "screened hybrid": -0.83, "r²SCAN+rVV10": -0.9, "rev-vdW-DF2": -0.64}, {"member": "v_S in MoSSe", "note": "HSE06's gap is 2.10 eV.", "HSE06": -1.02, "screened hybrid": -1.02, "r²SCAN+rVV10": -0.96, "rev-vdW-DF2": -1.01}, {"member": "v_Se in MoSSe", "note": "HSE06's gap is 2.10 eV. At the charge +1 the carrier is lower when spread over the cell in r²SCAN+rVV10, where a higher state that holds it is counted.", "HSE06": -1.33, "screened hybrid": -1.31, "r²SCAN+rVV10": -1.25}, {"member": "v_S in WSSe", "note": "HSE06's gap is 2.24 eV.", "HSE06": -1.38, "screened hybrid": -1.34}, {"member": "v_Se in WSSe", "note": "No such level was found in or near the gap."}, {"member": "v_Te in WTe₂", "note": "No such level was found in or near the gap."}, {"member": "v_S in PdS₂", "note": "HSE06's gap is 2.19 eV.", "HSE06": -1.32, "screened hybrid": -1.23, "r²SCAN+rVV10": -1.07, "rev-vdW-DF2": -1.01}, {"member": "v_Cl in ZrNCl", "note": "HSE06's gap is 2.89 eV. A carrier spreads over the cell, so this is a shallow, band-like level whose depth is mostly set by the cell's size, above all in the screened hybrid. In r²SCAN+rVV10 it moves by +0.24 eV from Γ to the zone's boundary.", "HSE06": 1.04, "screened hybrid": 1.12, "r²SCAN+rVV10": 0.75, "rev-vdW-DF2": 0.62}, {"member": "v_N in ZrNCl", "note": "HSE06's gap is 2.89 eV. A carrier spreads over the cell, so this is a shallow, band-like level whose depth is mostly set by the cell's size, above all in the screened hybrid. In r²SCAN+rVV10 it moves by +0.24 eV from Γ to the zone's boundary.", "HSE06": 1.07, "screened hybrid": 1.15, "r²SCAN+rVV10": 0.78, "rev-vdW-DF2": 0.64}, {"member": "v_S in TiS₃", "note": "No such level was found in or near the gap."}, {"member": "v_S(inner) in TiS₃", "note": "HSE06's gap is 1.09 eV. A carrier spreads over the cell, so this is a shallow, band-like level whose depth is mostly set by the cell's size, above all in the screened hybrid. In r²SCAN+rVV10 it moves by +0.20 eV from Γ to the zone's boundary. At the charge 0, r²SCAN+rVV10 has another shape or spin than HSE06, and rev-vdW-DF2 starts from that. At the charge 0 the same atoms were 2.5 eV lower as another defect, in HSE06, which isn't counted.", "HSE06": 0.25, "screened hybrid": 0.15, "r²SCAN+rVV10": -0.01, "rev-vdW-DF2": -0.13}, {"member": "v_Cl in BiOCl", "note": "HSE06's gap is 3.77 eV. In rev-vdW-DF2 a carrier spreads over the cell, unlike in HSE06. In HSE06 the charge 0 is never the lowest (negative U).", "HSE06": 1.68, "screened hybrid": 1.65, "r²SCAN+rVV10": 1.49, "rev-vdW-DF2": 1.24}, {"member": "v_O in BiOCl", "note": "HSE06's gap is 3.77 eV. In HSE06 the charge +1 is never the lowest (negative U).", "HSE06": 0.41, "screened hybrid": 0.41, "r²SCAN+rVV10": 0.27, "rev-vdW-DF2": 0.33}], "agreement": {"margin": 0.1, "all methods": {"on_each_member's_sign": {"agree": 29, "disagree": 1, "too_close_to_tell": 5}, "on_each_pair's_order": {"agree": 507, "disagree": 10, "too_close_to_tell": 78}}, "screened hybrid against HSE06": {"on_each_member's_sign": {"agree": 32, "disagree": 0, "too_close_to_tell": 3}, "on_each_pair's_order": {"agree": 537, "disagree": 0, "too_close_to_tell": 58}, "mean_difference": 0.0106, "mean_absolute_difference_as_percent_of_the_mean_size": 4.2, "mean_absolute_difference_in_changes_between_members_as_percent_of_their_mean_size": 5.4}, "r²SCAN+rVV10 against HSE06": {"on_each_member's_sign": {"agree": 29, "disagree": 0, "too_close_to_tell": 3}, "on_each_pair's_order": {"agree": 437, "disagree": 3, "too_close_to_tell": 56}, "mean_difference": -0.108, "mean_absolute_difference_as_percent_of_the_mean_size": 19.1, "mean_absolute_difference_in_changes_between_members_as_percent_of_their_mean_size": 15.3}, "rev-vdW-DF2 against HSE06": {"on_each_member's_sign": {"agree": 26, "disagree": 1, "too_close_to_tell": 4}, "on_each_pair's_order": {"agree": 405, "disagree": 5, "too_close_to_tell": 55}, "mean_difference": -0.112, "mean_absolute_difference_as_percent_of_the_mean_size": 25.3, "mean_absolute_difference_in_changes_between_members_as_percent_of_their_mean_size": 27.5}}}, {"quantity": "the (0/-1) level, in eV above the middle of each method's own gap", "methods_and_checks": ["Plane-wave DFT, of single defects or pairs in free-standing monolayers, in cells of 72 to 252 sites at Γ, with no spin–orbit coupling. Each charge's lowest shape and spin was searched for, and charged cells are corrected to a lone defect. HSE06, r²SCAN+rVV10 and rev-vdW-DF2 are relaxed on their own lattices. The screened hybrid, whose exact exchange follows the sheet's screening, is a single point on HSE06's structure. X_Y is X on a site of Y, v a vacancy, ad an adatom and i an interstitial. The levels missed their lab check, by about 15% of the gap against 12 that were measured on substrates, and ordered those no better than chance. HSE06's type of doping was right in 24 of 26 cases. No formation energy was checked against a measurement."], "members": [{"member": "v_S in MoS₂", "note": "HSE06's gap is 2.22 eV.", "HSE06": 0.64, "screened hybrid": 0.69, "r²SCAN+rVV10": 0.68, "rev-vdW-DF2": 0.74}, {"member": "v_S in WS₂", "note": "HSE06's gap is 2.36 eV.", "HSE06": 0.83, "screened hybrid": 0.83, "r²SCAN+rVV10": 0.83, "rev-vdW-DF2": 0.83}, {"member": "v_Se in WSe₂", "note": "HSE06's gap is 2.08 eV.", "HSE06": 0.67, "screened hybrid": 0.67, "r²SCAN+rVV10": 0.68, "rev-vdW-DF2": 0.7}, {"member": "v_Se in MoSe₂", "note": "HSE06's gap is 1.98 eV.", "HSE06": 0.45, "screened hybrid": 0.52, "r²SCAN+rVV10": 0.54, "rev-vdW-DF2": 0.61}, {"member": "v_Te in MoTe₂", "note": "HSE06's gap is 1.57 eV.", "HSE06": 0.25, "screened hybrid": 0.37, "r²SCAN+rVV10": 0.38, "rev-vdW-DF2": 0.51}, {"member": "v_N in h-BN", "note": "HSE06's gap is 5.67 eV.", "HSE06": 1.9, "screened hybrid": 2.27, "r²SCAN+rVV10": 1.63, "rev-vdW-DF2": 1.6}, {"member": "v_Se in InSe", "note": "HSE06's gap is 2.27 eV.", "HSE06": 1.06, "screened hybrid": 1.01, "r²SCAN+rVV10": 0.95, "rev-vdW-DF2": 1.02}, {"member": "v_S in HfS₂", "note": "No such level was found in or near the gap."}, {"member": "v_S in ZrS₂", "note": "No such level was found in or near the gap."}, {"member": "v_Se in HfSe₂", "note": "No such level was found in or near the gap."}, {"member": "v_Se in ZrSe₂", "note": "No such level was found in or near the gap."}, {"member": "v_Se in PtSe₂", "note": "HSE06's gap is 1.98 eV.", "HSE06": 0.55, "screened hybrid": 0.63, "r²SCAN+rVV10": 0.69, "rev-vdW-DF2": 0.75}, {"member": "v_S in PtS₂", "note": "HSE06's gap is 2.69 eV.", "HSE06": 0.76, "screened hybrid": 0.77, "r²SCAN+rVV10": 0.85, "rev-vdW-DF2": 0.89}, {"member": "v_S in SnS₂", "note": "HSE06's gap is 2.52 eV.", "HSE06": 1.37, "screened hybrid": 1.35, "r²SCAN+rVV10": 1.22}, {"member": "v_Se in SnSe₂", "note": "No such level was found in or near the gap."}, {"member": "v_Se in PdSe₂", "note": "HSE06's gap is 2.21 eV.", "HSE06": 0.77, "screened hybrid": 0.76, "r²SCAN+rVV10": 0.73, "rev-vdW-DF2": 0.68}, {"member": "v_Se in GaSe", "note": "HSE06's gap is 2.85 eV.", "HSE06": 0.8, "screened hybrid": 0.72, "r²SCAN+rVV10": 0.65, "rev-vdW-DF2": 0.84}, {"member": "v_S in GaS", "note": "HSE06's gap is 3.24 eV.", "HSE06": 1.01, "screened hybrid": 0.94, "r²SCAN+rVV10": 0.89, "rev-vdW-DF2": 0.89}, {"member": "v_Te in GaTe", "note": "HSE06's gap is 2.17 eV.", "HSE06": 0.64, "screened hybrid": 0.58, "r²SCAN+rVV10": 0.52, "rev-vdW-DF2": 0.6}, {"member": "v_N in MoSi₂N₄", "note": "HSE06's gap is 2.28 eV.", "HSE06": 0.44, "screened hybrid": 0.5, "r²SCAN+rVV10": 0.39, "rev-vdW-DF2": 0.19}, {"member": "v_N(inner) in MoSi₂N₄", "note": "HSE06's gap is 2.28 eV.", "HSE06": 0.51, "screened hybrid": 0.51, "r²SCAN+rVV10": 0.47, "rev-vdW-DF2": 0.5}, {"member": "v_N in WSi₂N₄", "note": "HSE06's gap is 2.64 eV.", "HSE06": -0.02, "screened hybrid": 0.09, "r²SCAN+rVV10": -0.01, "rev-vdW-DF2": -0.17}, {"member": "v_N(inner) in WSi₂N₄", "note": "HSE06's gap is 2.64 eV. At the charge 0, r²SCAN+rVV10 has another shape or spin than HSE06, and rev-vdW-DF2 starts from that.", "HSE06": 0.38, "screened hybrid": 0.38, "r²SCAN+rVV10": 0.41, "rev-vdW-DF2": 0.36}, {"member": "v_O in SnO", "note": "HSE06's gap is 3.99 eV. At the charge -1, r²SCAN+rVV10 has another shape or spin than HSE06, and rev-vdW-DF2 starts from that.", "HSE06": 1.27, "screened hybrid": 1.22, "r²SCAN+rVV10": 1.26, "rev-vdW-DF2": 1.31}, {"member": "v_S in SnS", "note": "HSE06's gap is 2.23 eV.", "HSE06": 0.76, "screened hybrid": 0.71, "r²SCAN+rVV10": 0.65, "rev-vdW-DF2": 0.74}, {"member": "v_Se in SnSe", "note": "HSE06's gap is 1.60 eV. In HSE06 the charge -1 is never the lowest (negative U).", "HSE06": 0.46, "screened hybrid": 0.38, "r²SCAN+rVV10": 0.37, "rev-vdW-DF2": 0.46}, {"member": "v_S in GeS", "note": "HSE06's gap is 2.46 eV.", "HSE06": 0.85, "screened hybrid": 0.72, "r²SCAN+rVV10": 0.76, "rev-vdW-DF2": 0.79}, {"member": "v_Se in GeSe", "note": "HSE06's gap is 1.91 eV.", "HSE06": 0.35, "screened hybrid": 0.21, "r²SCAN+rVV10": 0.29, "rev-vdW-DF2": 0.05}, {"member": "v_S in MoSSe", "note": "HSE06's gap is 2.10 eV.", "HSE06": 0.6, "screened hybrid": 0.67, "r²SCAN+rVV10": 0.68, "rev-vdW-DF2": 0.75}, {"member": "v_Se in MoSSe", "note": "HSE06's gap is 2.10 eV.", "HSE06": 0.51, "screened hybrid": 0.56, "r²SCAN+rVV10": 0.56, "rev-vdW-DF2": 0.64}, {"member": "v_S in WSSe", "note": "HSE06's gap is 2.24 eV.", "HSE06": 0.82, "screened hybrid": 0.83, "r²SCAN+rVV10": 0.83, "rev-vdW-DF2": 0.83}, {"member": "v_Se in WSSe", "note": "HSE06's gap is 2.24 eV.", "HSE06": 0.71, "screened hybrid": 0.71, "r²SCAN+rVV10": 0.71, "rev-vdW-DF2": 0.73}, {"member": "v_Te in WTe₂", "note": "HSE06's gap is 1.53 eV.", "HSE06": 0.56, "screened hybrid": 0.57, "r²SCAN+rVV10": 0.57, "rev-vdW-DF2": 0.61}, {"member": "v_S in PdS₂", "note": "HSE06's gap is 2.19 eV.", "HSE06": 0.95, "screened hybrid": 0.95, "r²SCAN+rVV10": 0.88, "rev-vdW-DF2": 0.8}, {"member": "v_Cl in ZrNCl", "note": "No such level was found in or near the gap."}, {"member": "v_N in ZrNCl", "note": "No such level was found in or near the gap."}, {"member": "v_S in TiS₃", "note": "No such level was found in or near the gap."}, {"member": "v_S(inner) in TiS₃", "note": "No such level was found in or near the gap."}, {"member": "v_Cl in BiOCl", "note": "HSE06's gap is 3.77 eV. In rev-vdW-DF2 a carrier spreads over the cell, unlike in HSE06. In HSE06 the charge 0 is never the lowest (negative U).", "HSE06": 1.3, "screened hybrid": 1.38, "r²SCAN+rVV10": 1.22, "rev-vdW-DF2": 1.52}, {"member": "v_O in BiOCl", "note": "HSE06's gap is 3.77 eV. In HSE06 the charge -1 is never the lowest (negative U).", "HSE06": 1.89, "screened hybrid": 1.91, "r²SCAN+rVV10": 1.78}], "agreement": {"margin": 0.1, "all methods": {"on_each_member's_sign": {"agree": 29, "disagree": 0, "too_close_to_tell": 2}, "on_each_pair's_order": {"agree": 314, "disagree": 5, "too_close_to_tell": 146}}, "screened hybrid against HSE06": {"on_each_member's_sign": {"agree": 30, "disagree": 0, "too_close_to_tell": 1}, "on_each_pair's_order": {"agree": 359, "disagree": 0, "too_close_to_tell": 106}, "mean_difference": 0.0119, "mean_absolute_difference_as_percent_of_the_mean_size": 7.7, "mean_absolute_difference_in_changes_between_members_as_percent_of_their_mean_size": 20.5}, "r²SCAN+rVV10 against HSE06": {"on_each_member's_sign": {"agree": 30, "disagree": 0, "too_close_to_tell": 1}, "on_each_pair's_order": {"agree": 348, "disagree": 0, "too_close_to_tell": 117}, "mean_difference": -0.0316, "mean_absolute_difference_as_percent_of_the_mean_size": 9.8, "mean_absolute_difference_in_changes_between_members_as_percent_of_their_mean_size": 22.8}, "rev-vdW-DF2 against HSE06": {"on_each_member's_sign": {"agree": 27, "disagree": 0, "too_close_to_tell": 2}, "on_each_pair's_order": {"agree": 270, "disagree": 2, "too_close_to_tell": 134}, "mean_difference": -0.000345, "mean_absolute_difference_as_percent_of_the_mean_size": 14.8, "mean_absolute_difference_in_changes_between_members_as_percent_of_their_mean_size": 41.5}}}]}